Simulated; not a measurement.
{"formula": "CsYHgSe3", "space_group": "Cmcm", "property": "relaxed structure and ground state", "method": {"name": "PBEsol", "program": "VASP 6.6.1", "in_general": "The crystal is relaxed with density functional theory in VASP, a plane-wave PAW code, using PBEsol, a GGA functional, with spin. DFT starts from a learned potential's guess (PET-MAD or PET-OMat) where that lies near the starting structure, and from the starting structure too where the guess goes far. A few collinear magnetic orders are tried wherever a moment survives, and the relaxation keeps the starting symmetry unless such an order lowers it. All this is at 0 K, for perfectly ordered crystals, without zero-point energy, spin–orbit coupling, a Hubbard U or long-range dispersion forces. VASP gives the energies, forces and stresses, and our own optimiser moves the atoms and the cell, with the stress corrected for the finite cutoff."}, "values": {"volume_Å3_per_atom": 30.45, "density_g_per_cm3": 5.99, "formation_energy_eV_per_atom": -1.263, "band_gap_eV": 1.37, "least_direct_gap_eV": 1.37, "magnetic_order": "none"}, "structure": {"cell": {"a": 4.213, "b": 15.872, "c": 10.931}, "sites": [["Cs", "4c", 0, 0.2539, 0.25], ["Y", "4a", 0, 0, 0], ["Hg", "4c", 0, 0.5443, 0.25], ["Se", "4c", 0, 0.9369, 0.25], ["Se", "8f", 0, 0.3789, 0.5408]], "relaxed_in": "PBEsol", "starting_structure": "a measured one from the Crystallography Open Database", "before_relaxation": {"space_group": "Cmcm", "cell": {"a": 4.223, "b": 15.839, "c": 10.997}, "sites": [["Cs", "4c", 0, 0.2563, 0.25], ["Y", "4a", 0, 0, 0], ["Hg", "4c", 0, 0.5472, 0.25], ["Se", "4c", 0, 0.9399, 0.25], ["Se", "8f", 0, 0.3784, 0.5416]]}}, "measured": ["Measured at 153 K: a = 4.223 Å, b = 15.839 Å and c = 10.997 Å (Mitchell et al., Inorganic Chemistry, 2003; COD 4313795). The relaxed volume is 0.6% smaller. In the measured cell, the relaxed fractional coordinates put every atom within 0.05 Å of its measured place."], "notes_on_the_results": {"notes": ["Relaxed CsYHgSe₃: space group Cmcm, 12 atoms in the primitive cell, 30.45 Å³ per atom, 5.99 g/cm³", "Neighbours: Cs has 8 Se (2 at 3.59, 2 at 3.75 and 4 at 3.76 Å). Y has 6 Se (4 at 2.89 and 2 at 2.91 Å) [YSe₆ octahedron, angles 85 to 95°]. Hg has 4 Se (2 at 2.59 and 2 at 2.71 Å) [HgSe₄ tetrahedron, angles 102 to 124°]. Se1 has 2 Hg at 2.71 Å, 2 Y at 2.91 Å and 2 Cs at 3.59 Å. Se2 has 1 Hg at 2.59 Å, 2 Y at 2.89 Å and 3 Cs (1 at 3.75 and 2 at 3.76 Å). The shortest Y–Hg distance is 3.52 Å and Cs–Hg 3.94 Å.", "Formation energy: −1.263 eV per atom, from bcc Cs (space group Im-3m), hcp Y (space group P6_3/mmc), solid Hg (space group R-3m) and trigonal Se (space group P3_121).", "Magnetism: no moments survive from a start with parallel spins.", "Band gap (PBEsol): 1.37 eV, direct, at Γ."]}, "run_times": {"this_calculation": ["VASP, PBEsol single point, 2 runs (12 atoms): 62 s (20 k-points, spin-polarised, light settings) and 1.7 min (81 k-points) on 16 vCPUs (AMD EPYC).", "The learned potential PET-OMat, finite-difference Hessian to precondition DFT's relaxation (12 atoms): 10 s on 4 vCPUs (AMD EPYC).", "VASP, PBEsol relaxation (12 atoms, 20 k-points, 4 steps): 2.5 min on 16 vCPUs (AMD EPYC).", "VASP, PBEsol single point with band energies (12 atoms, 48 k-points, bands at 53 k-points): 2.5 min on 16 vCPUs (Intel Xeon).", "Together these used 2.1 vCPU-hours."]}}